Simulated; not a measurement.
{"formula": "BaLaNiS3", "space_group": "Cmcm", "property": "altermagnetism and spin splitting", "method": {"name": "r²SCAN+rVV10", "program": "dft", "known_error": "Its classing of a given order agreed with a second analysis for all 137 antiferromagnets in our tests, so it is as sure as the calculated order and structure."}, "notes": ["These values belong to the calculated collinear order, which may well not be the real one, and another order would have others.", "The remaining notes are on the crystal's structure and ground state.", "r²SCAN's large moments can open a gap in a chalcogenide or pnictide of Fe, Co or Ni that is really a metal, as FeSe is, though a real gap may also be over twice as wide.", "r²SCAN+rVV10 can choose the wrong magnetic order, or give one to a crystal that really has none."], "structure": {"cell": {"a": 4.161, "b": 12.903, "c": 10.945}, "sites": [["Ba", "4c", 0, 0.2592, 0.25], ["La", "4a", 0, 0, 0], ["Ni", "4c", 0, 0.5358, 0.25], ["S", "4c", 0, 0.9452, 0.25], ["S", "8f", 0, 0.3611, 0.5766]], "relaxed_in": "r²SCAN+rVV10", "starting_structure": "a calculated one from the Alexandria database"}, "values": {"is_altermagnet": false, "largest_spin_moment_within_a_sphere_μB": 0.85}, "ground_state": {"method": "r²SCAN+rVV10", "program": "dft", "energy_above_hull_meV_per_atom": 60, "magnetic_order": "antiferromagnetic"}, "notes_on_the_results": {"notes": ["In the calculated order, spins are opposed in all of the Ni–Ni pairs at 4.16 Å and in half at 5.55 Å. The real crystal's pattern can be another.", "It isn't an altermagnet, since a translation takes one spin's atoms to the other's, which makes the two spins' bands the same at every k-point. None of the orders that were searched is one."]}}